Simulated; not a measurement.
{"molecule": "HfI(NMe2)3", "what": "How tris(dimethylamido)iodohafnium ionises, takes up an electron and breaks into ions, in the gas", "formula": "C6H18HfIN3", "ligands": {"NMe2": "dimethylamido"}, "about": "Each species is calculated as one molecule in vacuum, in its lowest form found. Molecules are chosen to fill series, and some have never been made.", "series": ["The ions of Hf(NMe2)3X, in the gas", "The ions of HfI₄₋ₙ(NMe2)ₙ, in the gas", "The ions of HfI(NMe2)ₙ, in the gas", "Ions by the loss of X from Hf(NMe2)3X, in the gas", "Ions by the loss of I from HfI(NMe2)ₙ, in the gas", "Ions by the loss of NMe2 from Hf(NMe2)3X, in the gas", "Ions by the loss of NMe2 from HfI(NMe2)ₙ, in the gas"], "method": {"program": "PySCF 2.15.1, with density fitting. Our own code converges most of its orbitals, by direct minimisation, moves the atoms, and does some of its sums in a faster order.", "structures": "Relaxed in ωB97X-D3(BJ) and def2-TZVP (def2-SVP on C and H past 12 atoms), with core potentials beyond Kr, and with diffuse s and p functions for an anion. Differences of its forces gave the harmonic vibrations. Hirshfeld's charges and spins rest on spherical, spin-restricted Hartree–Fock atoms in their ground configurations, with fractional fillings.", "search": "A neutral's shapes, conformers and spins were searched with the learned potential OrbMol-v2, and then with DFT. Each ion was relaxed in its likely spins, first in def2-SVP, from the neutral's structure, from forms that the potential proposed and, with up to 8 atoms, from stretched and bent ones. NMe2⁺ also started with a hydrogen moved on to the radical's N, O or S. An ion is given in the lowest form that any start reached, even if its bonds changed. Other isomers weren't searched for, and may lie lower.", "energies": "Differences of single points on those structures, with all electrons and scalar relativity (X2C), in x2c-TZVPPall with diffuse s, p and d functions (on H, x2c-TZVPall with a diffuse s). Each electronic state is the lowest found in ωB97X-D3(BJ), and the other methods start from it. Open shells are unrestricted, and so is a singlet where that was found to lower it. The main method is ωB97M-V, whose VV10 term is added after convergence, and B2GP-PLYP is a double hybrid. Each species has the spin that is lowest in ωB97M-V, unless all three other functionals put another lower. PBE0, and r²SCAN more so, tend to spread a hole or an extra electron too widely, which makes such ions too stable. An anion counts only if it holds its electron, in ωB97M-V and at its own structure, since the energy of one that doesn't depends on the basis.", "shared_terms": "Every method's value includes the same spin–orbit shift, from two-component X2C with Boettger's screening, in a split-valence basis, with 30% exact and 70% non-collinear Slater exchange, whose spin part is scaled where a transition metal's spin would otherwise change. In tests that scaling itself lowered a state by up to 0.14 eV (2% of an ionisation energy), and which states had it isn't recorded. The shift can also miss much of a degenerate level's lowering, which matters most in small radicals of heavy metals. Adiabatic values and thresholds are for 0 K, with the same unscaled zero-point energies. Vertical ones have none. An affinity is positive where the anion lies below the neutral.", "neutrals_whose_search_was_refined_in_PBE0-D3(BJ)_in_dft": ["HfI(NMe2)3", "Hf(NMe2)3", "HfI(NMe2)2", "NMe2"]}, "checks_against_measurements": ["On 24 measured vertical ionisation energies of transition metals' compounds (d⁰ and d¹⁰ halides and oxides, metallocenes and two carbonyls), ωB97M-V is off by a mean of 0.22 eV (2.3%), which passes the limit of 5% that was set beforehand, as do its trends. It had no case like this one, so this counts as unchecked.", "On 23 measured adiabatic ionisation energies of transition metals' compounds (small oxides, carbonyls, Cp compounds and three monofluorides), ωB97M-V is off by a mean of 0.22 eV (2.9%), which passes the limit of 5% that was set beforehand, as do its trends. It had no case like this one, so this counts as unchecked.", "On 36 measured adiabatic electron affinities of transition metals' compounds (mostly oxides and carbonyls, with only two halides), ωB97M-V is off by a mean of 0.20 eV (9.8%), which passes the limit of 12% that was set beforehand, as do its trends. It had no case like this one, so this counts as unchecked.", "On 14 measured vertical detachment energies (two thirds of them of metal halides' closed-shell anions), ωB97M-V is off by a mean of 0.13 eV (2.7%), but that is too few to judge. It gave no value for 1 more. Its mean signed error is -2.0%, and its largest is 0.22 eV. Its differences between related molecules are 17% off, and 5 of the 5 that are clearly not zero have the right sign. The other methods' mean errors are PBE0-D3(BJ) 11.1% on 14, r²SCAN-D4 15.0% on 14, B2GP-PLYP-D3(BJ) 5.4% on 14, CCSD(T) 1.2% on 14.", "On 16 measured thresholds of dissociative ionisation (of halomethanes, three hydrides and three carbonyls), ωB97M-V is off by a mean of 0.25 eV (2.1%), which passes the limit of 3% that was set beforehand, as do its trends. It had no case like this one, so this counts as unchecked.", "Vertical affinities and the other thresholds have no check of their own."], "check_of_the_search": "120 of these molecules, of up to 25 atoms, were drawn at random and calculated again from other starts, with twice the search. Of 63 main-group ones, 59 kept their ionisation energies and adiabatic affinity within 0.05 eV (about 0.5% of an ionisation energy), and in 1 a value changed by over 0.2 eV or only one search found the ion. Of 57 with a transition metal, 54 kept their ionisation energies and adiabatic affinity within 0.05 eV (about 0.5% of an ionisation energy), and in none a value changed by over 0.2 eV or only one search found the ion.", "check_in_a_second_code": "Psi4 1.11 repeated ωB97M-V's single points for 56 small molecules drawn at random, from its own first guess and with no search for the electronic state. Of 99 adiabatic ionisation energies and affinities, 88 agree within 0.02 eV (about 0.2% of an ionisation energy, or 1% of an affinity), and 9 differ by over 0.1 eV. In 8 of those Psi4's total energies are the higher, as they would be if it stopped in a higher state. The median difference is 0.3 meV. ", "doubts": ["ωB97X-D3(BJ)'s bonds from iodine to heavy atoms are often 1 to 2% shorter than PBE0-D3(BJ)'s, and probably too short and stiff. We estimate that this lowers every method's vertical affinity and detachment energy by about 0.05 eV for each iodine, and by up to 0.3 eV (10 to 17%) in SnI4.", "Some of these results are doubtful; see the notes after them."], "ionisation": {"vertical_ionisation_energy": {"eV": {"ωB97M-V": 8.11, "PBE0-D3(BJ)": 7.74, "r²SCAN-D4": 7.41, "B2GP-PLYP-D3(BJ)": 8.07}, "agreement": "They agree on its sign, and span 0.70 eV (9% of ωB97M-V's).", "of_which_eV": {"spin–orbit": -0.07}}, "adiabatic_ionisation_energy": {"eV": {"ωB97M-V": 7.53, "PBE0-D3(BJ)": 7.32, "r²SCAN-D4": 7.19, "B2GP-PLYP-D3(BJ)": 7.48}, "agreement": "They agree on its sign, and span 0.34 eV (5% of ωB97M-V's).", "of_which_eV": {"zero-point": -0.03, "spin–orbit": 0.0}}, "the_ion's_relaxation_from_the_neutral's_structure_in_ωB97M-V_eV": -0.63, "the_orbital_that_is_emptied_in_ωB97M-V": {"percent_on": {"N 2p": 65, "H 1s": 16, "Hf 5d": 8, "I 5p": 6}, "rms_radius_Å": 1.8, "without_that_electron_it_is_a": "doublet"}}, "attachment": {"adiabatic_electron_affinity": {"eV": {"ωB97M-V": -0.22, "PBE0-D3(BJ)": -0.19, "r²SCAN-D4": -0.14, "B2GP-PLYP-D3(BJ)": -0.33}, "agreement": "They agree on its sign, and span 0.19 eV (86% of ωB97M-V's).", "of_which_eV": {"zero-point": 0.09, "spin–orbit": -0.03}}, "anion's_vertical_detachment_energy": {"eV": {"ωB97M-V": 0.99, "PBE0-D3(BJ)": 1.01, "r²SCAN-D4": 1.07, "B2GP-PLYP-D3(BJ)": 0.88}, "agreement": "They agree on its sign, and span 0.19 eV (19% of ωB97M-V's).", "of_which_eV": {"spin–orbit": 0.0}}, "the_extra_electron's_orbital_in_the_relaxed_anion_in_ωB97M-V": {"percent_on": {"Hf 5d": 63, "Hf 6s": 21, "I 5p": 4, "beyond the free atoms' filled and partly filled shells": 6}, "rms_radius_Å": 2.0, "without_that_electron_it_is_a": "singlet"}, "notes": ["At the neutral's structure, HfI(NMe2)3⁻ isn't bound in these calculations, so no vertical affinity is given.", "In ωB97M-V the anion lies above the neutral and a free electron, so it's at best metastable.", "With its dipole of 3.5 D in ωB97M-V, the neutral may hold an electron very weakly at its own structure, farther out than these bases reach."]}, "breaking": {"a_threshold_is": "The least energy that an electron has to bring, for two parts at rest in their lowest forms. An ion can appear later than that, since no barrier or rate of breaking is calculated, and attachment happens only at the molecule's resonances, which aren't calculated either. A negative threshold means that the step gives out energy. To break a bond into neutrals or an ion pair, an electron usually has to excite the molecule first, which can take several eV more than the energy given. Only the breaks that are listed were calculated, and another, such as one within a ligand or the loss of H2 or HX, may need less.", "breaks": [{"parts": [{"species": "Hf(NMe2)3", "name": "tris(dimethylamido)hafnium", "spins": {"Hf(NMe2)3": "doublet", "Hf(NMe2)3⁺": "singlet", "Hf(NMe2)3⁻": "singlet"}, "in_ωB97M-V_eV": {"adiabatic ionisation energy": 5.23, "adiabatic electron affinity": 0.11}}, {"species": "I", "name": "iodine atom", "spins": {"I": "doublet", "I⁺": "triplet", "I⁻": "singlet"}, "in_ωB97M-V_eV": {"adiabatic ionisation energy": 10.32, "adiabatic electron affinity": 2.92}}], "thresholds": [{"bond dissociation energy at 0 K": "HfI(NMe2)3 → Hf(NMe2)3 + I", "eV": {"ωB97M-V": 4.25, "PBE0-D3(BJ)": 4.26, "r²SCAN-D4": 4.24, "B2GP-PLYP-D3(BJ)": 4.43}, "agreement": "They agree on its sign, and span 0.19 eV (4% of ωB97M-V's).", "of_which_eV": {"zero-point": -0.04, "spin–orbit": -0.26}}, {"dissociative ionisation": "e⁻ + HfI(NMe2)3 → Hf(NMe2)3⁺ + I + 2 e⁻", "eV": {"ωB97M-V": 9.48, "PBE0-D3(BJ)": 9.5, "r²SCAN-D4": 9.49, "B2GP-PLYP-D3(BJ)": 9.6}, "agreement": "They agree on its sign, and span 0.12 eV (1% of ωB97M-V's).", "of_which_eV": {"zero-point": 0.03, "spin–orbit": -0.29}, "dissociation_energy_of_HfI(NMe2)3⁺_into_these_in_ωB97M-V_eV": 1.95}, {"dissociative ionisation": "e⁻ + HfI(NMe2)3 → Hf(NMe2)3 + I⁺ + 2 e⁻", "eV": {"ωB97M-V": 14.58, "PBE0-D3(BJ)": 14.62, "r²SCAN-D4": 14.62, "B2GP-PLYP-D3(BJ)": 14.7}, "agreement": "They agree on its sign, and span 0.12 eV (1% of ωB97M-V's).", "of_which_eV": {"zero-point": -0.04, "spin–orbit": -0.47}, "dissociation_energy_of_HfI(NMe2)3⁺_into_these_in_ωB97M-V_eV": 7.04}, {"dissociative attachment": "e⁻ + HfI(NMe2)3 → Hf(NMe2)3⁻ + I", "eV": {"ωB97M-V": 4.14, "PBE0-D3(BJ)": 4.16, "r²SCAN-D4": 4.16, "B2GP-PLYP-D3(BJ)": 4.22}, "agreement": "They agree on its sign, and span 0.08 eV (2% of ωB97M-V's).", "of_which_eV": {"zero-point": -0.13, "spin–orbit": -0.24}, "dissociation_energy_of_HfI(NMe2)3⁻_into_these_in_ωB97M-V_eV": 3.92}, {"dissociative attachment": "e⁻ + HfI(NMe2)3 → Hf(NMe2)3 + I⁻", "eV": {"ωB97M-V": 1.33, "PBE0-D3(BJ)": 1.29, "r²SCAN-D4": 1.23, "B2GP-PLYP-D3(BJ)": 1.52}, "agreement": "They agree on its sign, and span 0.29 eV (22% of ωB97M-V's).", "of_which_eV": {"zero-point": -0.04, "spin–orbit": 0.05}, "dissociation_energy_of_HfI(NMe2)3⁻_into_these_in_ωB97M-V_eV": 1.11}, {"ion pair": "e⁻ + HfI(NMe2)3 → Hf(NMe2)3⁺ + I⁻ + e⁻", "eV": {"ωB97M-V": 6.56, "PBE0-D3(BJ)": 6.53, "r²SCAN-D4": 6.48, "B2GP-PLYP-D3(BJ)": 6.69}, "agreement": "They agree on its sign, and span 0.21 eV (3% of ωB97M-V's).", "of_which_eV": {"zero-point": 0.03, "spin–orbit": 0.02}}]}, {"parts": [{"species": "HfI(NMe2)2", "name": "bis(dimethylamido)iodohafnium", "spins": {"HfI(NMe2)2": "doublet", "HfI(NMe2)2⁺": "singlet", "HfI(NMe2)2⁻": "singlet"}, "in_ωB97M-V_eV": {"adiabatic ionisation energy": 5.94, "adiabatic electron affinity": 0.53}}, {"species": "NMe2", "name": "dimethylaminyl radical", "spins": {"NMe2": "doublet", "NMe2⁺": "singlet", "NMe2⁻": "singlet"}, "in_ωB97M-V_eV": {"adiabatic ionisation energy, to NMe2⁺ (rearranged)": 5.76, "adiabatic electron affinity": 0.47}, "notes": ["NMe2⁺ has 1 stretched or broken C–H bond (1.97 Å) and 1 new N–H contact at a bonding distance (1.02 Å).", "In the search's def2-SVP, the lowest form with the neutral's bonds is a triplet 3.2 eV higher, which may not be a minimum."]}], "thresholds": [{"bond dissociation energy at 0 K": "HfI(NMe2)3 → HfI(NMe2)2 + NMe2", "eV": {"ωB97M-V": 4.3, "PBE0-D3(BJ)": 4.13, "r²SCAN-D4": 4.04, "B2GP-PLYP-D3(BJ)": 4.39}, "agreement": "They agree on its sign, and span 0.35 eV (8% of ωB97M-V's).", "of_which_eV": {"zero-point": -0.13, "spin–orbit": 0.05}}, {"dissociative ionisation": "e⁻ + HfI(NMe2)3 → HfI(NMe2)2⁺ + NMe2 + 2 e⁻", "eV": {"ωB97M-V": 10.24, "PBE0-D3(BJ)": 10.04, "r²SCAN-D4": 9.97, "B2GP-PLYP-D3(BJ)": 10.22}, "agreement": "They agree on its sign, and span 0.27 eV (3% of ωB97M-V's).", "of_which_eV": {"zero-point": -0.08, "spin–orbit": 0.02}, "dissociation_energy_of_HfI(NMe2)3⁺_into_these_in_ωB97M-V_eV": 2.71}, {"dissociative ionisation": "e⁻ + HfI(NMe2)3 → HfI(NMe2)2 + NMe2⁺ (rearranged) + 2 e⁻", "eV": {"ωB97M-V": 10.05, "PBE0-D3(BJ)": 10.01, "r²SCAN-D4": 10.03, "B2GP-PLYP-D3(BJ)": 10.12}, "agreement": "They agree on its sign, and span 0.11 eV (1% of ωB97M-V's).", "of_which_eV": {"zero-point": 0.02, "spin–orbit": 0.05}, "dissociation_energy_of_HfI(NMe2)3⁺_into_these_in_ωB97M-V_eV": 2.52}, {"dissociative attachment": "e⁻ + HfI(NMe2)3 → HfI(NMe2)2⁻ + NMe2", "eV": {"ωB97M-V": 3.77, "PBE0-D3(BJ)": 3.71, "r²SCAN-D4": 3.67, "B2GP-PLYP-D3(BJ)": 3.85}, "agreement": "They agree on its sign, and span 0.18 eV (5% of ωB97M-V's).", "of_which_eV": {"zero-point": -0.18, "spin–orbit": 0.05}, "dissociation_energy_of_HfI(NMe2)3⁻_into_these_in_ωB97M-V_eV": 3.55}, {"dissociative attachment": "e⁻ + HfI(NMe2)3 → HfI(NMe2)2 + NMe2⁻", "eV": {"ωB97M-V": 3.83, "PBE0-D3(BJ)": 3.73, "r²SCAN-D4": 3.63, "B2GP-PLYP-D3(BJ)": 3.93}, "agreement": "They agree on its sign, and span 0.30 eV (8% of ωB97M-V's).", "of_which_eV": {"zero-point": -0.21, "spin–orbit": 0.05}, "dissociation_energy_of_HfI(NMe2)3⁻_into_these_in_ωB97M-V_eV": 3.61}, {"ion pair": "e⁻ + HfI(NMe2)3 → HfI(NMe2)2⁻ + NMe2⁺ (rearranged) + e⁻", "eV": {"ωB97M-V": 9.52, "PBE0-D3(BJ)": 9.6, "r²SCAN-D4": 9.66, "B2GP-PLYP-D3(BJ)": 9.58}, "agreement": "They agree on its sign, and span 0.14 eV (1% of ωB97M-V's).", "of_which_eV": {"zero-point": -0.03, "spin–orbit": 0.05}}]}], "notes": ["In ωB97M-V the lowest dissociative ionisation here is e⁻ + HfI(NMe2)3 → Hf(NMe2)3⁺ + I + 2 e⁻, at 9.48 eV. It's the lowest in the other methods too.", "In ωB97M-V the lowest dissociative attachment here is e⁻ + HfI(NMe2)3 → Hf(NMe2)3 + I⁻, at 1.33 eV. It's the lowest in the other methods too."]}, "structures": [{"species": "HfI(NMe2)3", "spin": "singlet", "in_ωB97X-D3(BJ)": {"parts": [{"part": "Hf", "count": 1, "Hirshfeld_charge_e": 0.6}, {"part": "I", "count": 1, "distances_Å": {"Hf–I": 2.743}, "Hirshfeld_charge_e": -0.25}, {"part": "NMe2", "count": 3, "distances_Å": {"Hf–N": 2.016}, "Hirshfeld_charge_e": -0.12}], "angles_degrees": {"I–Hf–N": [110], "N–Hf–N": [109]}, "zero_point_energy_eV": 6.717, "atoms_Å": "Hf 0.000 0.000 0.000; I -1.655 1.375 -1.701; C -1.891 -2.123 0.485; N -0.516 -1.948 0.049; C 0.151 -3.184 -0.290; H -2.520 -2.589 -0.298; H -2.353 -1.144 0.719; H -1.962 -2.742 1.400; H 0.198 -3.873 0.575; H -0.368 -3.717 -1.111; H 1.184 -2.983 -0.614; C -0.538 0.215 3.148; N -0.132 0.748 1.867; C 0.227 2.156 1.905; H 0.272 0.297 3.899; H -1.420 0.748 3.552; H -0.798 -0.850 3.051; H 0.517 2.511 0.896; H 1.086 2.348 2.576; H -0.617 2.792 2.232; C 3.127 0.681 -0.044; N 1.914 0.144 -0.617; C 2.081 -0.378 -1.963; H 3.918 -0.090 0.030; H 3.532 1.514 -0.651; H 2.933 1.061 0.971; H 2.418 0.401 -2.672; H 2.804 -1.215 -1.997; H 1.118 -0.764 -2.353"}}, {"species": "HfI(NMe2)3⁺", "spin": "doublet", "⟨S²⟩_in_ωB97M-V": 0.76, "starts_relaxed": {"by the learned potential": 32, "by DFT": 3}, "in_ωB97X-D3(BJ)": {"parts": [{"part": "Hf", "count": 1, "Hirshfeld_charge_e": 0.67, "Hirshfeld_spin": 0.0}, {"part": "I", "count": 1, "distances_Å": {"Hf–I": 2.677}, "Hirshfeld_charge_e": -0.1, "Hirshfeld_spin": 0.01}, {"part": "NMe2", "count": 1, "distances_Å": {"Hf–N": 1.982}, "Hirshfeld_charge_e": 0.02, "Hirshfeld_spin": 0.07}, {"part": "NMe2", "count": 1, "distances_Å": {"Hf–N": 1.986}, "Hirshfeld_charge_e": -0.01, "Hirshfeld_spin": 0.0}, {"part": "NMe2", "count": 1, "distances_Å": {"Hf–N": 2.227}, "Hirshfeld_charge_e": 0.41, "Hirshfeld_spin": 0.91}], "angles_degrees": {"I–Hf–N": [105, 114, 117], "N–Hf–N": [100, 104, 114]}, "zero_point_energy_eV": 6.686, "atoms_Å": "Hf 0.000 0.000 0.000; I 1.003 -2.149 -1.242; C 0.788 2.545 1.124; N 1.334 1.419 0.372; C 2.757 1.531 0.080; H 0.917 3.492 0.572; H -0.299 2.411 1.293; H 1.267 2.648 2.113; H 3.102 0.650 -0.480; H 2.962 2.433 -0.524; H 3.344 1.602 1.011; C -2.174 -1.402 1.125; N -1.266 -0.316 1.497; C -1.469 0.172 2.852; H -1.970 -1.750 0.091; H -2.056 -2.282 1.780; H -3.229 -1.075 1.159; H -0.738 0.955 3.094; H -1.346 -0.644 3.585; H -2.484 0.590 2.977; C -2.589 1.478 -1.396; N -1.230 1.027 -1.547; C -0.634 1.261 -2.839; H -2.981 1.210 -0.407; H -3.222 1.039 -2.188; H -2.629 2.576 -1.526; H 0.423 0.959 -2.847; H -0.721 2.328 -3.110; H -1.178 0.678 -3.605"}}, {"species": "HfI(NMe2)3⁻", "spin": "doublet", "⟨S²⟩_in_ωB97M-V": 0.75, "starts_relaxed": {"by the learned potential": 32, "by DFT": 3}, "in_ωB97X-D3(BJ)": {"parts": [{"part": "Hf", "count": 1, "Hirshfeld_charge_e": 0.44, "Hirshfeld_spin": 0.77}, {"part": "I", "count": 1, "distances_Å": {"Hf–I": 2.902}, "Hirshfeld_charge_e": -0.43, "Hirshfeld_spin": 0.07}, {"part": "NMe2", "count": 1, "distances_Å": {"Hf–N": 2.066}, "Hirshfeld_charge_e": -0.31, "Hirshfeld_spin": 0.07}, {"part": "NMe2", "count": 1, "distances_Å": {"Hf–N": 2.101}, "Hirshfeld_charge_e": -0.35, "Hirshfeld_spin": 0.05}, {"part": "NMe2", "count": 1, "distances_Å": {"Hf–N": 2.087}, "Hirshfeld_charge_e": -0.35, "Hirshfeld_spin": 0.05}], "angles_degrees": {"I–Hf–N": [94, 95, 157], "N–Hf–N": [95, 96, 129]}, "zero_point_energy_eV": 6.622, "atoms_Å": "Hf 0.000 0.000 0.000; I 1.110 0.207 2.673; C 2.631 0.961 -0.763; N 1.267 1.429 -0.787; C 1.123 2.765 -1.283; H 2.671 -0.080 -0.377; H 3.281 1.562 -0.092; H 3.099 0.946 -1.773; H 1.484 2.872 -2.332; H 0.060 3.062 -1.270; H 1.683 3.508 -0.673; C -1.510 -1.902 -1.956; N -0.464 -0.915 -1.834; C 0.273 -0.785 -3.066; H -2.228 -1.647 -2.769; H -2.086 -1.973 -1.019; H -1.117 -2.918 -2.186; H -0.391 -0.518 -3.920; H 0.792 -1.728 -3.357; H 1.033 0.006 -2.977; C -2.960 0.895 -0.180; N -1.982 0.206 0.622; C -2.566 -0.375 1.806; H -3.783 0.222 -0.513; H -2.491 1.307 -1.089; H -3.439 1.740 0.365; H -3.376 -1.100 1.562; H -3.013 0.395 2.474; H -1.804 -0.907 2.396"}}], "notes_on_the_results": {"doubts": ["The spin–orbit shift, which is only rough for a transition metal's ions, is 0.47 eV for e⁻ + HfI(NMe2)3 → Hf(NMe2)3 + I⁺ + 2 e⁻."]}, "run_times": ["ωB97X-D3(BJ) relaxations of a neutral species, with its vibrations, and its single points in four functionals and with spin–orbit coupling, and its ions at that structure, its Hartree–Fock orbitals and its dipole in small fields, in PySCF, 3 runs (20 to 29 atoms): 1,616 to 3,734 s each on 16 vCPUs (AMD EPYC).", "search over the ions' shapes, conformers and spins, with the learned potential OrbMol-v2, 4 runs (9 to 29 atoms): 78 to 483 s each on 4 vCPUs (AMD EPYC, Intel Xeon).", "ωB97X-D3(BJ) relaxations of a cation, with its vibrations, and its single points in four functionals and with spin–orbit coupling, in PySCF, 3 runs (20 to 29 atoms): 1,201 to 3,552 s each on 16 vCPUs (AMD EPYC).", "ωB97X-D3(BJ) relaxations of an anion, with its vibrations, and its single points in four functionals and with spin–orbit coupling, in PySCF, 3 runs (20 to 29 atoms): 1,708 to 4,378 s each on 16 vCPUs (AMD EPYC, Intel Xeon).", "ωB97X-D3(BJ) relaxations of a neutral species, with its vibrations, and its single points in four functionals and with spin–orbit coupling, and its ions at that structure, its Hartree–Fock orbitals and its dipole in small fields, in PySCF, 2 runs (1 to 9 atoms): 43 to 333 s each on 4 vCPUs (AMD EPYC).", "ωB97X-D3(BJ) relaxations of a cation, with its vibrations, and its single points in four functionals and with spin–orbit coupling, in PySCF, 2 runs (1 to 9 atoms): 61 to 185 s each on 4 vCPUs (AMD EPYC, Intel Xeon).", "ωB97X-D3(BJ) relaxations of an anion, with its vibrations, and its single points in four functionals and with spin–orbit coupling, in PySCF, 2 runs (1 to 9 atoms): 39 to 236 s each on 4 vCPUs (AMD EPYC)."]}